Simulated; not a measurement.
{"formula": "La3Cu3Ga2", "space_group": "Cmcm", "property": "electric field gradients and quadrupole couplings", "method": {"name": "r²SCAN", "program": "dft", "known_error": "In our tests on 74 crystals, 83 quadrupole couplings of various elements lay typically 10% from the measured ones, and within 25% four times in five, though small ones can be far off."}, "notes": ["The gradients are for atoms at rest. Vzz is the tensor's principal value of largest size. A coupling is the size of eQVzz/h, for the isotope's tabulated quadrupole moment Q (Stone, IAEA, INDC(NDS)-0833, 2021). A site's number counts its element's sites in the structure's order."], "caution": "Some of these results are doubtful; see the notes after them.", "structure": {"cell": {"a": 4.496, "b": 10.74, "c": 14.85}, "sites": [["La", "4c", 0, 0.0905, 0.25], ["La", "8f", 0, 0.3944, 0.0987], ["Cu", "4c", 0, 0.7964, 0.25], ["Cu", "8f", 0, 0.1107, 0.0411], ["Ga", "8f", 0, 0.3064, 0.6008]], "relaxed_in": "r²SCAN", "starting_structure": "a calculated one from the Alexandria database"}, "values": {"sites": {"La1": {"Vzz_1e21_V_per_m2": 10.2, "asymmetry": 0.3, "isotope": "139La", "quadrupole_coupling_size_MHz": 50.6, "highest_NQR_line_MHz": 10.7}, "La2": {"Vzz_1e21_V_per_m2": 7.66, "asymmetry": 0.02, "isotope": "139La", "quadrupole_coupling_size_MHz": 38.1, "highest_NQR_line_MHz": 8.17}, "Cu1": {"Vzz_1e21_V_per_m2": -5.42, "asymmetry": 0.35, "Vzz_axis": "along c", "isotope": "63Cu", "quadrupole_coupling_size_MHz": 28.8, "highest_NQR_line_MHz": 14.7}, "Cu2": {"Vzz_1e21_V_per_m2": 3.87, "asymmetry": 0.22, "Vzz_axis": "at 75° to its shortest bond (to Ga)", "isotope": "63Cu", "quadrupole_coupling_size_MHz": 20.6, "highest_NQR_line_MHz": 10.4}, "Ga": {"Vzz_1e21_V_per_m2": 3.27, "asymmetry": 0.31, "isotope": "69Ga", "quadrupole_coupling_size_MHz": 13.5, "highest_NQR_line_MHz": 6.85}}}, "ground_state": {"method": "r²SCAN", "program": "dft", "energy_above_hull_meV_per_atom": 46, "magnetic_order": "none"}, "notes_on_the_results": {"notes": ["By Löwdin's projections, Cu1's d orbitals hold 9.69 electrons, and dxy + dx²−y² − (dxz + dyz)/2 − dz² is +0.02, with z along the axis of Vzz; Cu2's d orbitals hold 9.68 electrons, and dxy + dx²−y² − (dxz + dyz)/2 − dz² is 0.00, with z along the axis of Vzz. These counts move charge from anions to cations, so they compare only between sites with like neighbours, and to about 0.03 electron. A positive imbalance makes Vzz more positive, but uneven p orbitals, which aren't counted, often outweigh it.", "At La1, La2 and Ga, a coarser mesh of k-points may change the gradient by up to a quarter, or by 0.04 × 10²¹ V/m² where it is small."]}, "run_times": {"this_property": ["r²SCAN single point with electric field gradients, 2 runs (16 atoms): 23 s (640 k-points) and 49 s (288 k-points) on 16 vCPUs.", "r²SCAN single point (16 atoms, 288 k-points): 43 s on 16 vCPUs (Intel Xeon).", "Together these used 31 vCPU-minutes."]}}